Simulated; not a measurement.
{"formula": "C6H8N2O6", "space_group": "P-1", "property": "relaxed structure and formation energy", "method": {"name": "r²SCAN+rVV10", "program": "dft", "known_error": "On molecular and organic crystals with hydrogen in our tests, none with a Hubbard U, it put 14 formation energies 0.1 eV per atom below their measured enthalpies, and made volumes 5% too small, on average. Its competing phases and elements may have used any of our builds. Put on one zero, their energies agreed within 0.13 meV per atom in nine of ten, but about one magnetic run in fifty ended in another state."}, "notes": ["The hull is built from a list of measured and predicted phases of these elements, in the same method. Most of those were relaxed by a learned potential and then loosely by DFT, which in a few left the potential's cell as it was.", "The formation energy leaves out zero-point energy, which matters with so much hydrogen.", "The cohesive energy is relative to free atoms, and not to free molecules.", "An organic compound can lie far above the hull and still keep, since its bonds change only over high barriers.", "The groups are judged by their atoms' distances, and leave out bonds to metals.", "A label such as C1 counts that element's sites, in the structure's order.", "The formation energy is relative to graphite, H₂ molecules, O₂ molecules and N₂ molecules.", "In a crystal of molecules, the gap in r²SCAN+rVV10 was typically 35 to 45% narrower than by G₀W₀ in our tests."], "values": {"formation_energy_eV_per_atom": -0.655, "energy_above_hull_meV_per_atom": 162, "cohesive_energy_eV_per_atom": 4.82, "band_gap_eV": 2.98, "gap_is_direct": false, "least_direct_gap_eV": 3.02, "density_g_per_cm3": 1.72, "volume_Å3_per_atom": 8.96, "magnetic_order": "none", "covalent_groups_of_non_metals_per_formula_unit": {"C6H4N2O4": 1, "H2O": 2}, "dimensions_of_bonding": 0, "is_polar": false, "nearest_neighbours_Å": {"H–O": 0.97, "C–H": 1.08, "C–O": 1.22, "C–N": 1.33}, "neighbours": {"C1 and C6": "1 N at 1.33 to 1.34 Å and 2 C at 1.39 to 1.51 Å", "C2 and C5": "2 O at 1.22 to 1.30 Å (126° apart) and 1 C at 1.50 to 1.51 Å", "C3": "1 H at 1.08 Å and 2 C at 1.39 Å (C–C–C 116°)", "C4": "1 H at 1.09 Å and 2 N at 1.33 Å (N–C–N 126°)", "H1": "1 O at 1.05 Å, facing 1 O at 1.43 Å (O–H···O 170°)", "H2 and H6": "1 O at 0.99 Å, facing 1 N at 1.81 to 1.87 Å (O–H···N 169 to 173°)", "H3": "1 O at 0.97 Å, facing 1 O at 1.82 Å (O–H···O 160°)", "H4 and H7": "1 C at 1.08 to 1.09 Å", "H5": "1 O at 0.98 Å, facing 1 O at 1.74 Å (O–H···O 170°)", "H8": "2 O at 1.06 and 1.42 Å (175° apart)", "O1": "2 H at 0.97 and 0.99 Å (107° apart)", "O2 and O5": "1 H at 1.05 to 1.06 Å and 1 C at 1.30 Å", "O3 and O6": "1 C at 1.22 to 1.23 Å", "O4": "3 H (1 at 0.98, 1 at 0.99 and 1 at 1.42 Å)", "N1 and N2": "2 C at 1.33 to 1.34 Å (117° apart)"}, "lowest_mixture_of_other_formulas": [{"formula": "NH4HCO3", "space_group": "Pccn", "share_of_atoms": 0.682, "formation_energy_eV_per_atom": -0.965, "structure_is_from": "the Materials Project"}, {"formula": "C", "share_of_atoms": 0.159}, {"formula": "C3H3O3N3", "space_group": "C2/c", "share_of_atoms": 0.091, "formation_energy_eV_per_atom": -0.711, "structure_is_from": "the Materials Project"}, {"formula": "CO2", "space_group": "Pa-3", "share_of_atoms": 0.068, "formation_energy_eV_per_atom": -1.384, "structure_is_from": "the Materials Project"}], "energy_above_that_mixture_meV_per_atom": 162}, "measured": ["Measured at an unlisted temperature: a = 6.087 Å, b = 7.367 Å, c = 10.649 Å, α = 99.56°, β = 94.17° and γ = 111.73° (Beobide et al., Dalton transactions, 2007; COD 7005171). The relaxed volume is 8.9% smaller. In the measured cell, the relaxed fractional coordinates put every atom but H within 0.22 Å of its measured place, and every H within 0.33 Å. A measured place of H is often rough, above all where it was found with X-rays, which hardly see H and put it too near the atom that it is bonded to.", "Measured: volume 9.83 Å³/atom (293 K, diffraction).", "Measured: volume 8.84 Å³/atom (120 K, diffraction)."], "structure": {"cell": {"a": 6.276, "b": 7.268, "c": 9.712, "alpha": 100.7, "beta": 95.54, "gamma": 112.83}, "sites": [["C", "2i", 0.0363, 0.0397, 0.1871], ["C", "2i", 0.2041, 0.1303, 0.8754], ["C", "2i", 0.2116, -0.0035, 0.2528], ["C", "2i", 0.2865, 0.3779, 0.2323], ["C", "2i", 0.3724, 0.868, 0.6165], ["C", "2i", 0.4267, 0.1622, 0.3089], ["H", "2i", 0.0545, 0.7196, 0.5042], ["H", "2i", 0.1435, 0.7081, 0.9308], ["H", "2i", 0.2076, 0.1766, 0.5743], ["H", "2i", 0.1813, 0.8418, 0.2594], ["H", "2i", 0.2271, 0.5313, 0.9408], ["H", "2i", 0.2843, 0.4155, 0.6025], ["H", "2i", 0.3191, 0.5323, 0.2222], ["H", "2i", 0.5204, 0.1879, 0.9719], ["O", "2i", 0.1698, 0.2812, 0.5419], ["O", "2i", 0.2011, 0.6974, 0.5451], ["O", "2i", 0.2505, 0.306, 0.8643], ["O", "2i", 0.2421, 0.6661, 0.9918], ["O", "2i", 0.3472, 0.0694, 0.9386], ["O", "2i", 0.3797, 0.0414, 0.6275], ["N", "2i", 0.0731, 0.2299, 0.176], ["N", "2i", 0.4646, 0.3526, 0.299]], "relaxed_in": "r²SCAN+rVV10", "before_relaxation": {"source": "a measured one from the Crystallography Open Database", "space_group": "P-1", "cell": {"a": 6.087, "b": 7.367, "c": 10.649, "alpha": 99.56, "beta": 94.17, "gamma": 111.73}, "sites": [["C", "2i", 0.0485, 0.0526, 0.1893], ["C", "2i", 0.1814, 0.1175, 0.8738], ["C", "2i", 0.2262, 0.0127, 0.2527], ["C", "2i", 0.2794, 0.3829, 0.2394], ["C", "2i", 0.3678, 0.8574, 0.6186], ["C", "2i", 0.4309, 0.1751, 0.3103], ["H", "2i", 0.0907, 0.7302, 0.5283], ["H", "2i", 0.1788, 0.7011, 0.9299], ["H", "2i", 0.1952, 0.1829, 0.5685], ["H", "2i", 0.2086, 0.8829, 0.2564], ["H", "2i", 0.2569, 0.5504, 0.9452], ["H", "2i", 0.2857, 0.4072, 0.5967], ["H", "2i", 0.2989, 0.5124, 0.2338], ["H", "2i", 0.464, 0.1616, 0.9669], ["O", "2i", 0.1581, 0.2766, 0.5548], ["O", "2i", 0.204, 0.6938, 0.552], ["O", "2i", 0.2159, 0.286, 0.8665], ["O", "2i", 0.2665, 0.6669, 0.9815], ["O", "2i", 0.3307, 0.0607, 0.9328], ["O", "2i", 0.3686, 0.0221, 0.6264], ["N", "2i", 0.0741, 0.2374, 0.1811], ["N", "2i", 0.4599, 0.3614, 0.305]]}}, "notes_on_the_results": {"notes": ["DFT reaches this structure both by itself and after a learned potential has taken the relaxation's first steps. No distortion of lower symmetry was looked for, except any that an order of spins or orbitals brings, so the crystal may be unstable against one.", "Its volume ends 9% smaller and its cell's c ends 9% shorter than in the measured structure from which it began. The calculation leaves out thermal and zero-point expansion.", "The strongest bonds, judged by their lengths, form separate C₆H₆O₅N₂ and H₂O groups, and the shortest contact between those is H–O at 1.43 Å. Between atoms other than H it is O–O at 2.47 Å.", "Another structure of this formula, in space group P-1 too, made of separate C₆H₄O₄N₂ and H₂O groups, lies 2 meV per atom above the crystal, which counts as a tie, and its volume is about 6% smaller.", "No moments survive from a start with parallel spins.", "The band gap is indirect, from a point near k = (0.24, 0.04, 0.06) to the zone-boundary point k = (0.5, −0.5, 0.5). The least direct gap lies at a point near k = (−0.48, 0.32, 0.45). Here k is in the reciprocal axes of the conventional cell."]}, "run_times": {"relaxation_and_ground_state": ["The learned potential PET-MAD, first guess at the structure, which DFT may not use (44 atoms): 36 s on 4 vCPUs (AMD EPYC).", "r²SCAN+rVV10 single point, 2 runs (44 atoms, 24 k-points, spin-polarised): 8 to 9 s each on 16 vCPUs (AMD EPYC).", "r²SCAN+rVV10 relaxation, 4 runs (44 atoms): from 12 s (18 k-points, 11 steps) to 30 s (24 k-points, 14 steps) on 16 vCPUs (AMD EPYC), summing to 73 s.", "r²SCAN+rVV10 single point with band energies, 3 runs (44 atoms, 24 k-points): from 8 s (bands at 30 k-points) to 17 s (bands at 104 k-points) on 16 vCPUs (AMD EPYC), summing to 37 s.", "Together these used 36 vCPU-minutes."]}}